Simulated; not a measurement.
{"film": "amorphous Ga₂O₃", "defect": "one F in place of an O", "series": "F atoms in place of O in amorphous Ga₂O₃, from site to site", "method": "Plane-wave PAW DFT in our DFT code, at the one k-point (¼, ¼, ¼) and at the film's own fixed lattice. r²SCAN found the structures, with the middle of a smooth cutoff at 330 eV in the searches and then at 540 eV. HSE06, DD-PBE0 and HISS are single points at those structures, at 510 eV. DD-PBE0 has 1/ε∞ = 0.307 of exact exchange, by the film's calculated ε∞, and HISS is a double range-separated hybrid. An even number of electrons was relaxed without spin, and then tested for a lower magnetic state in r²SCAN, but not in the hybrids. \"HSE06, relaxed\" is no single point, but has each structure converged again in HSE06. At each charge DFT relaxed starting structures about the site. Where a first round of those gave a form of the wanted sort, with an even number of electrons, a learned potential proposed more. The lowest form of that sort was taken, which needn't be the lowest in the cell. Where hops were searched, it then settled, step by step, into any lower minimum that it reaches with its charge kept, either over less than 0.2 eV or, if that minimum is no hop away, by a way no higher than its lowest hop. The film wasn't annealed about it. At +1 it's the ion F⁻ at the chosen O's site, or within 2.5 Å of it. At −1, r²SCAN searched for a form that traps two further electrons on metals, of which one lies within 4.2 Å of that site or of the ion. Where there is none, or the level (+1/−1) lies over the conduction edge, it's a shallow donor as far as this search shows, and any such trap is at most metastable. Its starts had the ion at or beside its site, so that form and level are for an ion that has had no time to diffuse away. Parting into a neutral vacancy and a distant ion is often lower, and is estimated apart, where both were calculated. That adds the vacancy's formation energy to that of the added ion that is its cell's lowest in r²SCAN, with no interaction or barrier. Charge 0 wasn't searched, since all three traps of one electron that we tested gave it to the band in a larger cell. A formation energy has the Fermi level at the same method's conduction edge, counts F from ½F₂ and O from ½O₂ at rest, and has Kumagai and Oba's correction for a charge's images. A level (q/q′) is the Fermi level at which those charges' lowest forms tie. Unless they say otherwise, levels are counted from the same method's conduction edge in the perfect cell, with its atoms at rest, so a positive one is in the band. The valence edge is that cell's highest filled level, and a level under it means that the holes would rather be in the band. Two charges' forms may lie at different places, and what is calculated from both then includes the energy of that move. The edges are from a 2×2×2 mesh through Γ. Electrons that spread over more than a quarter of the atoms are the band's, and give no value. Atoms' charges and spins, lengths and harmonic wavenumbers are r²SCAN's, the last with all but the defect's own atoms held. A free energy adds the ideal gases, those atoms' modes and an O₂'s spin states, less the chosen O's three modes for each O of the film that those atoms include or replace, and no other change in the film's vibrations or edges. To see whether the glass itself had relaxed, each of r²SCAN's forms was undone and relaxed, which can miss a gain. A form one hop away wasn't, and may include one. It's the end of a hop that was recorded, and others may end lower. In, Ga and Zn count as bonded to O, F or N within 2.65, 2.35 and 2.5 Å, and to Cl within 0.35 more. Two anions are bonded within 2.1 Å, or 2.3 with Cl. A metal's count of O leaves out an added O₂. Its bond to O is broken or made if it passes that length by 0.15 Å on both sides. Coordinates are in Å from the middle of the defect's anions, or from the O that has most of a lone hole, as are a form's distances to the chosen site and to other forms. The film's change leaves out any atom that is added or taken out, with its bonds.", "film's_making": "The film is modelled by 8 cubic, periodic and stoichiometric cells of 180 atoms, with no surface and no hydrogen of their own. A learned potential cooled each from a melt, at 10 K/ps from 1,900 to 700 K, at no pressure. r²SCAN relaxed the cells to zero pressure, though a cube keeps a shear stress of about 1 GPa, and aged them: it put a vacancy (neutral, and +2) or a proton at each O, or a hydride beside each metal atom, relaxed, undid that and relaxed again, and kept any form that was over 0.04 eV lower with no O–O or metal–metal bond. A wider search can still find lower ones. A sputtered or ALD film isn't made so, and its structure may differ.", "known_errors": "At 30 sites of ten such defects in three compositions, r²SCAN's search was repeated with up to twice the starts and other random shakes. Of their 55 forms, 51 kept their energy within 0.05 eV. The other four differed by 0.3 to 0.5 eV (20 to 35% of r²SCAN's mean gap), two each way, so a search can miss a lower form. The two that fell were among the five traps beside F or Cl, so the level (+1/−1) may well be too high, there by 0.15 eV. In cells four times as large, relaxed again in r²SCAN at the lower cutoff and with no new search, 55 formation energies moved by 0.13 eV, and 39 levels by 0.12 (root mean squares; both about 9% of that gap). Those of charged added O, of two holes and of two trapped electrons moved by up to 0.5. At the same structures, 16 r²SCAN levels differed in VASP by 0.04 eV, and 47 formation energies by 0.08 (root mean squares; 3 and 6% of that gap). From each method's conduction edge, 27 two-electron levels of added O, and of N, F or Cl in an O's place, lay on average 0.60 eV higher in r²SCAN than in the RPA with G₀W₀'s edge, and 0.42 higher in HSE06 (20 and 14% of G₀W₀'s gap). DD-PBE0's and HISS's differed from the RPA's by 2 and 4% of it (root mean squares).", "lab_check": "No energy or level of this defect in an amorphous film was compared with a measurement, so those and their trends with composition are unchecked. In crystals, the enthalpies of making ZnF₂ and GaF₃ from their metals' oxides and F₂, with O₂ given off, were compared with measured ones, at 298 K and with r²SCAN's harmonic modes. HSE06's were 2.5% off (0.05 eV for each F; a root mean square), within our bar of 0.2 eV, r²SCAN's and DD-PBE0's 3%, and HISS's 6%. In crystalline In₂O₃ and ZnO, r²SCAN's search found no form that traps further electrons. That agrees with measured films of In₂O₃ and (Mg,Zn)O, in which F is a shallow donor, though most of their F gives no carrier. HSE06's gap of amorphous InGaZnO₄ is 21% under measured ones, and DD-PBE0's and HISS's are 8 to 9% over.", "cell": {"atoms": "Ga72 O108", "side_Å": 12.91, "film's_density_g/cm³": 5.26}, "site": "cell 6, site 126 (Ga3), an O that was chosen at random, apart from its cell's others", "that_O_in_the_perfect_film": {"its_metals_(and_how_many_O_each_has)": "Ga at 1.79 Å (4 O), Ga at 1.86 Å (5 O), Ga at 1.98 Å (5 O)", "Bader_charge_e": -1.33, "electron's_potential_energy_over_the_mean_at_O_eV": 0.13, "atoms_within_3.5_Å_of_it_xyz": "O 0.00 0.00 0.00; Ga -0.09 -0.44 1.73; Ga 1.12 1.30 -0.72; Ga -0.33 -1.29 -1.46; O 1.03 -0.26 -2.19; O -2.19 -1.18 -1.06; O -1.96 -0.36 1.97; O 0.56 2.71 0.61; Ga -2.92 -0.23 0.39; O 0.54 -2.12 2.00; O 0.66 0.90 2.76; O 0.58 -2.80 -0.84; O -2.86 1.48 -0.31; O 3.02 1.11 -0.56; O 0.73 2.35 -2.15"}, "cell's_gap_eV": {"r²SCAN": 2.29, "HSE06": 3.44, "DD-PBE0": 4.73, "HISS": 4.48, "HSE06, relaxed": 3.45}, "calculated_static_permittivity_in_the_correction": 11.1, "charges": [{"charge": "+1", "starting_structures": "21, of which 1 went to another place or bonding", "it_is": "a fluoride ion", "its_anions": [{"atom": "F", "its_metals_(and_how_many_O_each_has)": "Ga at 1.84 Å (3 O), Ga at 1.98 Å (4 O)", "Bader_charge_e": -0.79}], "from_the_chosen_site_Å": 0.22, "film's_change": {"furthest_move": "O by 0.26 Å"}, "atoms_within_3.5_Å_xyz": "F 0.00 0.00 0.00; Ga -0.21 -0.49 1.76; Ga 1.05 1.38 -0.95; O 0.71 -0.17 -2.26; Ga -0.51 -1.46 -1.82; O 0.40 2.64 0.40; O -2.06 -0.35 1.79; O 0.56 0.92 2.61; O -2.26 -1.18 -1.23; O 0.44 -2.16 1.82; O 0.47 -2.81 -1.02; Ga -3.06 -0.23 0.22; O 2.90 1.07 -0.74; O -2.93 1.46 -0.50; O 0.60 2.41 -2.35", "its_own_atoms'_wavenumbers_cm⁻¹": [561, 278, 163], "formation_energy_eV": {"r²SCAN": 0.05, "HSE06": 0.34, "DD-PBE0": 0.86, "HISS": 0.73, "HSE06, relaxed": 0.42}, "of_which_the_images'_correction_in_r²SCAN_eV": 0.14, "to_add_for_a_free_energy_eV": {"against": "1 bar of F₂ and 0.2 bar of O₂", "100 °C": -0.07}}, {"charge": "−1", "starting_structures": "44, of which 18 shared their charge with a band, or had no bond to hold it", "it_is": "a fluoride ion, with two electrons trapped near it", "its_anions": [{"atom": "F", "its_metals_(and_how_many_O_each_has)": "Ga at 2.02 Å (4 O), Ga at 2.29 Å (4 O)", "Bader_charge_e": -0.82}], "trapped_electrons": {"of_the_highest_filled_level": "Ga with 3 O has 26% (and gains 0.77 e), Ga with 4 O has 16% (and gains 0.45 e)", "closest_of_those_metals": "Ga–Ga at 2.57 Å, against 3.24 in the perfect film"}, "from_the_chosen_site_Å": 3.58, "film's_change": {"furthest_move": "O by 0.67 Å", "move_over_0.5_Å": "2 O", "bonds_broken": "1 Ga–O", "bonds_made": "1 Ga–O"}, "atoms_within_3.5_Å_xyz": "F 0.00 0.00 0.00; Ga -1.33 1.27 0.83; Ga 0.58 -1.46 -1.67; Ga 0.25 1.48 -1.86; O 1.51 0.14 -1.86; O -2.34 -0.39 0.50; O -0.42 2.41 -0.42; O -0.12 -1.63 1.95; O -1.24 -2.01 -1.26; Ga 1.59 -1.78 1.25; Ga -1.41 -2.24 0.70; O -1.25 0.50 -2.51; O -0.70 1.12 2.54; Ga -2.50 -0.41 -1.38; O 1.30 -2.63 -0.40; O 2.86 -0.54 0.84; Ga 3.17 0.07 -0.88; Ga -0.86 -0.55 3.34", "its_own_atoms'_wavenumbers_cm⁻¹": [395, 293, 218], "trapped_electrons'_Kohn–Sham_level_from_the_conduction_edge_eV": {"r²SCAN": -1.53, "HSE06": -2.28, "DD-PBE0": -3.43, "HISS": -2.94, "HSE06, relaxed": -2.34}, "formation_energy_eV": {"r²SCAN": 0.79, "HSE06": 0.57, "DD-PBE0": 0.04, "HISS": 0.24, "HSE06, relaxed": 0.54}, "of_which_the_images'_correction_in_r²SCAN_eV": 0.1, "to_add_for_a_free_energy_eV": {"against": "1 bar of F₂ and 0.2 bar of O₂", "100 °C": -0.07}}], "between_the_charges'_forms_in_r²SCAN_Å": {"+1 and −1": 3.8}, "levels_from_the_conduction_edge_eV": {"(+1/−1)": {"r²SCAN": 0.37, "HSE06": 0.12, "DD-PBE0": -0.41, "HISS": -0.24, "HSE06, relaxed": 0.06}}, "stablest_of_these_charges_at_the_conduction_edge,_before_any_hop": {"r²SCAN": "+1", "HSE06": "+1", "DD-PBE0": "−1", "HISS": "−1", "HSE06, relaxed": "+1"}, "those_methods_agree_on_it": false, "formation_energy_of_this_site's_bare_vacancy,_before_any_settling_elsewhere,_by_charge_eV": {"+2": {"r²SCAN": 5.92, "HSE06": 6.21, "DD-PBE0": 7.34, "HISS": 7.25, "HSE06, relaxed": 6.35}, "0": {"r²SCAN": 3.66, "HSE06": 3.52, "DD-PBE0": 3.65, "HISS": 3.96, "HSE06, relaxed": 3.54}}, "energy_of_filling_it_from_½F₂,_with_electrons_at_the_conduction_edge_eV": {"from charge 0 to +1": {"r²SCAN": -3.61, "HSE06": -3.18, "DD-PBE0": -2.79, "HISS": -3.22, "HSE06, relaxed": -3.13}, "from charge +2 to +1": {"r²SCAN": -5.87, "HSE06": -5.87, "DD-PBE0": -6.49, "HISS": -6.52, "HSE06, relaxed": -5.93}}, "if_it_parts_into_that_vacancy_and_a_distant_ion": {"added_ions_compared_in_this_cell": 2, "formation_energy_of_the_lowest_at_−1_eV": {"r²SCAN": -3.98, "HSE06": -4.0, "DD-PBE0": -4.61, "HISS": -4.66, "HSE06, relaxed": -4.02}, "its_sum_with_the_neutral_vacancy's_eV": {"r²SCAN": -0.32, "HSE06": -0.49, "DD-PBE0": -0.96, "HISS": -0.7, "HSE06, relaxed": -0.48}, "that_sum_over_the_searched_form_at_−1_eV": {"r²SCAN": -1.11, "HSE06": -1.06, "DD-PBE0": -1.0, "HISS": -0.95, "HSE06, relaxed": -1.03}, "level_(+1/−1)_with_that_sum,_from_the_conduction_edge_eV": {"r²SCAN": -0.18, "HSE06": -0.41, "DD-PBE0": -0.91, "HISS": -0.72, "HSE06, relaxed": -0.45}}, "notes": ["At charge −1 the ion lies 3.6 Å from its site, so that form may be better seen as an added ion near a neutral vacancy.", "In r²SCAN, HSE06 and relaxed HSE06 it's a shallow donor here, unless the ion can leave its site behind, and this form at −1 is at most metastable."], "note_on_the_runs": "A run of rough relaxations has up to four, with the time of all and the steps of the longest.", "run_times": ["rough r²SCAN relaxations of a search, in our DFT code, 28 runs (180 atoms): 129 to 3,352 s each on 4 vCPUs (AMD EPYC, Intel Xeon).", "relaxations with a learned potential, and not DFT (180 atoms): 7 s on one shared H100.", "r²SCAN relaxation and single point, in our DFT code, 3 runs (180 atoms): 198 to 245 s each on 8 vCPUs (AMD EPYC).", "single points in HSE06, DD-PBE0, HISS, with the search for lower states, in our DFT code, 2 runs (180 atoms): 54 to 56 s each on one H100.", "HSE06 relaxation and single point, in our DFT code, 2 runs (180 atoms): 29 to 32 s each on one H100.", "r²SCAN force constants by finite differences, in our DFT code, 3 runs (180 atoms): 175 to 267 s each on 8 vCPUs (AMD EPYC).", "the molecule F₂ in each method, with its modes, in our DFT code (2 atoms): 117 s on 8 vCPUs (AMD EPYC).", "the molecule O₂ in each method, in our DFT code (2 atoms): 46 s on one H200.", "rough r²SCAN relaxations of a search, in our DFT code (180 atoms): 62 s on 8 vCPUs (AMD EPYC).", "single points in HSE06, DD-PBE0, HISS, with the search for lower states, in our DFT code (180 atoms): 54 s on one H200.", "HSE06 relaxation and single point, in our DFT code (180 atoms): 27 s on one H200.", "single points in r²SCAN, HSE06, DD-PBE0, HISS, with the search for lower states, in our DFT code (180 atoms): 147 s on one H200.", "single points in HSE06, with the search for lower states, in our DFT code (180 atoms): 38 s on one H200."]}